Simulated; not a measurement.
{"formula": "NaPaSe2", "space_group": "R-3m", "property": "orbital make-up of the electronic states", "method": {"name": "r²SCAN+rVV10, with Löwdin's projections of the states", "program": "our DFT code", "known_error": "In our tests on 61 crystals, our DFT code and VASP agreed within 0.05 eV on a centre and 1 point on a share nine times in ten, but another choice of orbitals often changes a share by 10 to 60% of itself, and typically moves a centre by 0.1 eV, or by 0.3 for an early metal's d and 0.7 for a metal's p."}, "notes": ["Our DFT code projects the states on free atoms' orbitals, made orthogonal by Löwdin's method, and our own script averages over energy, so counts and shares are approximate.", "A shell's centre is the mean energy of the middle 80% of its filled states, over all its element's atoms, and its marks are the means around their 10% and 90% points. Its count includes its share of the bonds, so a formally empty shell has one too.", "Energies are from the Fermi level, and states are counted down to −12 eV, or −17 for Pa 6d and Se 4p. A shell may have gaps between its marks, so its centre is a mean and needn't be a level. Weight in a distant band can pull a mark far out, and the centre too.", "In reality the 5f states of Pa are much changed by spin–orbit coupling and by correlation, which are left out, so their figures are only a rough guide.", "Densities of states are of both spins, and are converged to about 5%, except beside narrow peaks and in dips. Those at the Fermi level are averaged over about 0.1 eV, so beside a steep edge they take in its tail.", "The rest of the states lies in shells that aren't named, such as most elements' outer s, or in no orbital, as between the atoms. Most metals' empty p shells aren't projected on, so their neighbours' counts and shares take in part of that weight.", "The d shell of Pa is wide enough to take in part of the neighbours' states, so its weight in the filled states and at the Fermi level can be too high.", "These states are calculated without spin–orbit coupling, which would split Se 4p.", "The remaining notes are on the crystal's structure and ground state.", "Few compounds of Pa have been made, so a missing competing phase is likelier than usual.", "A partly filled 5f shell has several states in r²SCAN, and a calculation can end in one that is up to 0.1 eV per atom above the lowest, with another gap and another ranking of the magnetic orders.", "r²SCAN puts the filled 5f levels of protactinium too high and the empty ones too low, which can close a gap.", "r²SCAN+rVV10 can give a metal moments that are too large, or that the real one lacks, and can choose the wrong order."], "caution": "The crystal's structure or ground state is in some doubt; see the notes after the results.", "values": {"filled_shells": {"Pa 6d": {"electrons_per_atom": 2.6, "centre_eV": null, "lower_mark_eV": null, "upper_mark_eV": -0.5}, "Pa 5f": {"electrons_per_atom": 1.8, "centre_eV": -1.02, "lower_mark_eV": -3.7, "upper_mark_eV": -0.1}, "Se 4p": {"electrons_per_atom": 4.6, "centre_eV": -3.88, "lower_mark_eV": -5.1, "upper_mark_eV": -3.0}}, "states_at_the_fermi_level_per_eV_per_atom": 0.41, "mean_states_per_eV_per_atom_in_ranges_from_the_fermi_level": {"−1.5 to 0 eV": 0.33, "−0.3 to 0 eV": 0.53, "0 to 0.3 eV": 0.68, "0 to 1.5 eV": 1.53}, "shares_at_the_fermi_level_percent": {"Pa 5f": 69, "Pa 6d": 23, "Se 4p": 6, "the rest": 2}, "states_at_the_fermi_level_per_eV_per_atom_of_its_element": {"Pa 6d": 0.38, "Pa 5f": 1.15, "Se 4p": 0.046}}, "structure": {"cell": {"a": 4.049, "c": 21.441}, "sites": [["Na", "3a", 0, 0, 0], ["Pa", "3b", 0, 0, 0.5], ["Se", "6c", 0, 0, 0.2483]], "relaxed_in": "r²SCAN+rVV10", "starting_structure": "a calculated one from the Open Quantum Materials Database"}, "ground_state": {"method": "r²SCAN+rVV10", "program": "our DFT code", "energy_above_hull_meV_per_atom": 32, "magnetic_order": "antiferromagnetic"}, "notes_on_the_results": {"notes": ["Part of Pa 6d lies far down, among the s bands, which pull its lower mark down to −12.2 eV, and can pull its centre too, which comes out at −4.35 eV, so neither is given as a value.", "Within 1.5 eV of the Fermi level the density of states, per eV and atom and averaged over about 0.1 eV, is highest (3.95) at +1.40 eV. Unaveraged, it is under 0.002, as in a gap or a very light band, from about −2.58 to −0.83 eV.", "The remaining notes are on the crystal's structure and ground state.", "The ground state's moments on protactinium are the spins alone, without the orbital moments that spin–orbit coupling brings. The real moments on protactinium, and their order, may be quite different, or they may vanish.", "A distortion to a lower symmetry strains the crystal by up to 1.3%, which is averaged out in the structure that is given.", "Spin–orbit coupling takes the ground state's density of states at the Fermi level from 0.41 to 0.58 per eV per atom. So large a change may come from a sharp peak, and is then unreliable."]}, "run_times": {"this_property": ["Our DFT code, r²SCAN+rVV10 single point with density of states (8 atoms, 300 k-points, 1,805-point k-mesh for the density of states, spin-polarised): 82 s on 16 vCPUs (Intel Xeon)."]}}